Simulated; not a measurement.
{"formula": "Sr4V2O4(Se2O5)(SeO3)4", "space_group": "Fdd2", "property": "relaxed structure and ground state", "method": {"name": "LDA", "program": "dft", "in_general": "The crystal is relaxed with density functional theory in a plane-wave PAW code, using LDA, the local density approximation, with spin. DFT starts from a learned potential's guess (PET-MAD or PET-OMat) where that lies near the starting structure, and from the starting structure too where the guess goes far. A few collinear magnetic orders are tried wherever a moment survives, and the relaxation keeps the starting symmetry unless such an order lowers it. All this is at 0 K, for perfectly ordered crystals, without zero-point energy, spin–orbit coupling, a Hubbard U or long-range dispersion forces.", "caveats": ["Its PAW files were made for PBE, and in tests two programs' LDA formation energies typically differed by 0.01 eV per atom, and by 0.02 in oxides."]}, "values": {"volume_Å3_per_atom": 13.74, "density_g_per_cm3": 4.62, "formation_energy_eV_per_atom": -2.062, "band_gap_eV": 2.61, "least_direct_gap_eV": 2.63, "magnetic_order": "none"}, "structure": {"cell": {"a": 11.917, "b": 24.554, "c": 12.401}, "sites": [["Sr", "16b", 0.1113, 0.2153, 0], ["Sr", "16b", 0.1217, 0.3801, 0.9835], ["V", "16b", 0.1072, 0.1308, 0.2586], ["Se", "16b", 0.1018, 0.0593, 0.9669], ["Se", "16b", 0.1081, 0.4535, 0.7279], ["Se", "16b", 0.1223, 0.0281, 0.5019], ["O", "8a", 0, 0, 0.4329], ["O", "16b", 0.0179, 0.4257, 0.5409], ["O", "16b", 0.0302, 0.4071, 0.8018], ["O", "16b", 0.0413, 0.2171, 0.5677], ["O", "16b", 0.0498, 0.0514, 0.8401], ["O", "16b", 0.0561, 0.1676, 0.1615], ["O", "16b", 0.0603, 0.0552, 0.6118], ["O", "16b", 0.0645, 0.1569, 0.4035], ["O", "16b", 0.0708, 0.2215, 0.803], ["O", "16b", 0.0767, 0.3286, 0.4568], ["O", "16b", 0.0848, 0.3703, 0.198]], "relaxed_in": "LDA", "starting_structure": "a measured one from the Crystallography Open Database", "before_relaxation": {"space_group": "Fdd2", "cell": {"a": 12.158, "b": 25.161, "c": 12.859}, "sites": [["Sr", "16b", 0.1094, 0.2143, 0], ["Sr", "16b", 0.1212, 0.3794, 0.9769], ["V", "16b", 0.1055, 0.1305, 0.2555], ["Se", "16b", 0.098, 0.061, 0.9578], ["Se", "16b", 0.1099, 0.4502, 0.7235], ["Se", "16b", 0.1206, 0.0255, 0.5062], ["O", "8a", 0, 0, 0.4412], ["O", "16b", 0.0166, 0.4251, 0.53], ["O", "16b", 0.0352, 0.4066, 0.7971], ["O", "16b", 0.0388, 0.2139, 0.5562], ["O", "16b", 0.0476, 0.0522, 0.8357], ["O", "16b", 0.0553, 0.1654, 0.1604], ["O", "16b", 0.0653, 0.0527, 0.6126], ["O", "16b", 0.0691, 0.1548, 0.3994], ["O", "16b", 0.0763, 0.2198, 0.8026], ["O", "16b", 0.0809, 0.3288, 0.4579], ["O", "16b", 0.0894, 0.3703, 0.1901]]}}, "measured": ["Measured at an unlisted temperature: a = 12.158 Å, b = 25.161 Å and c = 12.859 Å (Yeon et al., Inorganic Chemistry, 2011; COD 4327890). The relaxed volume is 7.8% smaller. In the measured cell, the relaxed fractional coordinates put every atom within 0.16 Å of its measured place."], "notes_on_the_results": {"notes": ["Relaxed Sr₄V₂O₄(Se₂O₅)(SeO₃)₄: space group Fdd2, 66 atoms in the primitive cell, 13.74 Å³ per atom, 4.62 g/cm³", "Neighbours: Sr1 has 9 O (7 at 2.41 to 2.61 and 2 at 2.95 to 2.97 Å). Sr2 has 9 O (7 at 2.50 to 2.71 and 2 at 3.12 to 3.14 Å) [2 more O at 3.25 to 3.34 Å]. V has 5 O (2 at 1.62 to 1.64 and 3 at 1.90 to 1.97 Å, the nearest two 109° apart). Se1, Se2 and Se3 have 3 O at 1.67 to 1.83 Å [SeO₃ trigonal pyramid]. O1 has 2 Se at 1.83 Å (124° apart). O2 has 1 Se at 1.74 Å and 1 V at 1.90 Å (Se–O–V 131°). O3 and O8 have 1 Se at 1.73 Å, 1 V at 1.96 to 1.97 Å (Se–O–V 124 to 128°) and 1 Sr at 2.59 to 2.60 Å. O4 has 1 Se at 1.67 Å and 2 Sr at 2.60 and 3.14 Å. O5 and O11 have 1 Se at 1.69 to 1.70 Å and 3 Sr at 2.50 to 2.71 Å. O6 and O10 have 1 V at 1.62 to 1.64 Å and 1 Sr at 2.41 to 2.54 Å. O7 has 1 Se at 1.69 Å and 4 Sr (1 at 2.51 and 3 at 2.95 to 3.12 Å). O9 has 1 Se at 1.67 Å and 2 Sr at 2.49 and 2.50 Å. The shortest Sr–Se distance is 3.39 Å, Sr–Sr 3.72 Å and Sr–V 3.82 Å.", "DFT ends in this structure both from the starting structure and from a learned potential's guess.", "Formation energy: −2.062 eV per atom, from fcc Sr (space group Fm-3m), bcc V (space group Im-3m), trigonal Se (space group P3_121) and O₂ molecules.", "Magnetism: no moments survive from a start with parallel spins.", "Band gap (LDA): 2.61 eV, indirect, from Γ to a point near k = (0.8, 0, 0). The least direct gap is 2.63 eV, at Γ. Here k is in the reciprocal axes of the conventional cell."]}, "run_times": {"this_calculation": ["The learned potential PET-OMat, first guess at the structure, which DFT may not use (66 atoms): 19 s on 4 vCPUs (AMD EPYC).", "LDA single point, 3 runs (66 atoms): from 20 s (9 k-points, spin-polarised) to 41 s (63 k-points) on 16 vCPUs (AMD EPYC), summing to 84 s.", "LDA relaxation, 2 runs (66 atoms, 9 k-points): 23 s (8 steps) and 2.0 min (12 steps) on 16 vCPUs.", "LDA single point with band energies, 2 runs (66 atoms, 12 k-points): 26 s (bands at 11 k-points) and 62 s (bands at 42 k-points) on 16 vCPUs (AMD EPYC).", "Together these used 86 vCPU-minutes."]}}